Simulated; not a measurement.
{"material": "Re(0001) on K-ended KMgF₃(001) (cubic perovskite structure)", "family": "metal films on oxides and halides", "design": {"metal": "Re(0001)", "substrate": "KMgF3(001):K"}, "interface": "Re(0001) on K-ended KMgF₃(001) (cubic perovskite structure)", "metal_structure": "hcp", "model": "A clean film on a clean face, at 0 K. It is strained to a common cell with at least six of its atoms to a layer, and never to a smaller one or a multiple of that, even where the two lattices match, so it usually meets the face at many different sites. The work of adhesion is the work to part them, or twice the metal's surface energy if that is less. The contact angle follows from it by the Young–Dupré equation.", "method": "r²SCAN+rVV10 with PAW, in the DFT code. The learned potential PET-MAD searched for the face's reconstruction and the film's placing, and DFT relaxed the lowest that it found, with the ceramic's lower half held and the film's outer layers rigid. There is no dipole correction. Each material's crystal, the ceramic's surface energy and the metal's were calculated once beforehand, and aren't among this design's timed runs. The crystals are from the DFT code, and a surface energy whose method isn't given above is from the DFT code.", "check_against_measurements": {"summary": "The work of adhesion was compared with published wetting, mostly read at second hand (Harding 1970, Ogino 1973, Li 1992, Gladkikh 2015, and others). Nearly all is of liquid drops, whose works were divided by 0.78, the median ratio of the liquids' measured tensions to the calculated surface energies. On 46 pairs, changes were 0.73 J/m² off, against 0.84 for predicting none, but changes of substrate alone were no better than predicting none, and Fe, Co and Ni on silica came out about 1 J/m² too low. So the least change is supported only for a change of metal. A single contact angle, fitted to all pairs, does better, at 0.60. Pairs that reacted in the laboratory were left out, though some are allowed here, such as Ti on MgO. The angle was not scored, and the height and the barrier are unchecked. Three pairs that were found later, on Y₂O₃ and BaTiO₃, were missed by 0.4 to 0.6 J/m², and leave those figures nearly as they are. Only 16 of the listed crystals were compared, so the rest are unchecked, as are films of Sb, Bi and compounds.", "properties": {"work of adhesion": {"bar": "missed, with an error in a change of 0.73 J/m² where at most 0.45 was allowed, and 73% of signs right where 80% were needed", "least_change_taken_as_resolved": "0.8 J/m²"}}, "failed": {"a work of adhesion's change between two substrates": "an error in a change of 0.68 J/m², against a bar of 0.45 and 0.60 for predicting no change"}}, "warnings": ["This face's ending names its highest atoms, or an ionic crystal's highest cation, which needn't make up its whole outer plane."], "work_of_adhesion_J_per_m2": 0.35, "work_to_part_J_per_m2": 0.35, "work_to_part_before_sides_relax_J_per_m2": 0.37, "work_to_part_by_PET_MAD_J_per_m2": 0.18, "given_back_as_sides_relax_J_per_m2": {"film": 0.01, "ceramic": 0.01}, "contact_angle_degrees": 153, "metal_surface_energy_J_per_m2": 3.21, "ceramic_surface_energy_mean_of_both_faces_J_per_m2": 0.71, "first_layer_above_highest_ceramic_atom_angstrom": 3.19, "first_layer_to_nearest_ceramic_atom": {"Re–K": {"least_angstrom": 3.37, "mean_angstrom": 3.74, "film_atoms": 12, "film_atoms_near_the_least": 7, "near_means_within_angstrom": 0.35}, "Re–F": {"least_angstrom": 3.13, "mean_angstrom": 3.61, "film_atoms": 12, "film_atoms_near_the_least": 3, "near_means_within_angstrom": 0.35}, "Re–Mg": {"least_angstrom": 5.14, "mean_angstrom": 5.46, "film_atoms": 12, "film_atoms_near_the_least": 7, "near_means_within_angstrom": 0.35}}, "in_the_top_angstrom_of_a_cell_of_the_bare_face": "1 F and 1 K", "area_angstrom2": 78.5, "film_principal_strains": [0.0179, -0.0206], "angle_as_laid_between_film_shortest_in_plane_bond_and_face_shortest_repeat_degrees": 14.0, "k_mesh": [5, 2, 1], "electron_barrier_with_HSE06_edges_eV": 5.5, "ceramic_HSE06_gap_on_its_mesh_eV": 9.71, "barrier_range_over_the_middle_atoms_eV": 0.11, "barrier_definition": "The bulk's HSE06 conduction edge, lined up on the electrostatic potential at the slab's middle atoms, less the slab's r²SCAN+rVV10 Fermi level. The range is the span of those atoms' line-ups. That span is between single sites of a thin, relaxed slab, and isn't the mean's error. In 173 test designs the innermost atoms alone moved the mean by at most about 0.25 eV.", "crystals": ["KMgF₃ is indexed in Pm-3m, with a = 3.962 Å, as DFT relaxed it. It started from the Crystallography Open Database's entry 9006966, which PET-MAD relaxed first."], "structure_relaxed_by_PET_MAD": {"cell_angstrom": [[3.962, 3.962, 0.0], [-11.886, 7.924, 0.0], [0.0, 0.0, 31.018]], "elements": ["K", "K", "K", "K", "K", "F", "F", "F", "F", "F", "Mg", "Mg", "Mg", "Mg", "Mg", "F", "F", "F", "F", "F", "F", "F", "F", "F", "F", "K", "K", "K", "K", "K", "F", "F", "F", "F", "F", "Mg", "Mg", "Mg", "Mg", "Mg", "F", "F", "F", "F", "F", "F", "F", "F", "F", "F", "K", "K", "K", "K", "K", "F", "F", "F", "F", "F", "Mg", "Mg", "Mg", "Mg", "Mg", "F", "F", "F", "F", "F", "F", "F", "F", "F", "F", "Re", "Re", "Re", "Re", "Re", "Re", "Re", "Re", "Re", "Re", "Re", "Re", "Re", "Re", "Re", "Re", "Re", "Re", "Re", "Re", "Re", "Re", "Re", "Re", "Re", "Re", "Re", "Re", "Re", "Re", "Re", "Re", "Re", "Re", "Re", "Re", "Re", "Re", "Re", "Re", "Re", "Re", "Re", "Re", "Re", "Re", "Re", "Re"], "positions_angstrom": [[-7.929, 7.941, 15.433], [-3.958, 3.961, 15.409], [-3.949, 7.924, 15.435], [-11.886, 7.926, 15.406], [0.006, 3.965, 15.465], [-5.912, 5.922, 15.5], [-1.977, 1.989, 15.533], [-1.981, 5.954, 15.487], [-5.965, 9.938, 15.493], [1.992, 1.979, 15.48], [-5.937, 5.944, 13.529], [-1.979, 1.985, 13.541], [-1.976, 5.944, 13.526], [-5.942, 9.912, 13.526], [1.981, 1.987, 13.523], [-7.921, 5.947, 13.503], [0.006, 5.944, 13.503], [-3.958, 5.945, 13.479], [-7.924, 9.909, 13.474], [-0.002, 1.986, 13.503], [-5.941, 7.927, 13.505], [-1.978, 3.962, 13.505], [-1.979, 7.925, 13.48], [-9.905, 7.929, 13.475], [1.98, 3.97, 13.505], [-7.92, 7.923, 11.522], [-3.959, 3.961, 11.523], [-3.961, 7.926, 11.523], [0.0, 0.002, 11.521], [0.002, 3.963, 11.525], [-5.947, 5.95, 11.518], [-1.981, 1.983, 11.522], [-1.974, 5.938, 11.516], [-5.937, 9.901, 11.516], [1.974, 1.991, 11.515], [-5.943, 5.943, 9.528], [-1.981, 1.981, 9.528], [-1.981, 5.943, 9.528], [-5.943, 9.905, 9.528], [1.981, 1.981, 9.528], [-7.924, 5.943, 9.528], [0.0, 5.943, 9.528], [-3.962, 5.943, 9.528], [-7.924, 9.905, 9.528], [0.0, 1.981, 9.528], [-5.943, 7.924, 9.528], [-1.981, 3.962, 9.528], [-5.943, 3.962, 9.528], [-9.905, 7.924, 9.528], [1.981, 3.962, 9.528], [-7.924, 7.924, 7.5], [-3.962, 3.962, 7.5], [-3.962, 7.924, 7.5], [0.0, 0.0, 7.5], [0.0, 3.962, 7.5], [-5.943, 5.943, 7.549], [-1.981, 1.981, 7.549], [-1.981, 5.943, 7.549], [-5.943, 9.905, 7.549], [-9.905, 9.905, 7.549], [-5.943, 5.943, 5.614], [-1.981, 1.981, 5.614], [-1.981, 5.943, 5.614], [-5.943, 9.905, 5.614], [-9.905, 9.905, 5.614], [-7.924, 5.943, 5.5], [0.0, 5.943, 5.5], [-3.962, 5.943, 5.5], [-7.924, 9.905, 5.5], [0.0, 1.981, 5.5], [-5.943, 7.924, 5.5], [-1.981, 3.962, 5.5], [-5.943, 3.962, 5.5], [-9.905, 7.924, 5.5], [1.981, 3.962, 5.5], [-13.866, 19.869, 18.904], [-11.225, 19.207, 18.914], [-15.848, 17.887, 18.904], [-13.214, 17.233, 18.87], [-10.561, 16.574, 18.9], [-7.925, 15.908, 18.912], [-5.285, 15.243, 18.901], [-8.589, 18.545, 18.9], [-9.906, 13.926, 18.844], [-7.258, 13.269, 18.9], [-16.512, 20.532, 18.907], [-14.522, 22.503, 18.875], [-15.393, 19.414, 21.032], [-12.752, 18.749, 21.027], [-13.412, 21.395, 21.028], [-14.728, 16.773, 21.027], [-12.092, 16.113, 21.019], [-9.452, 15.446, 21.018], [-6.808, 14.791, 21.033], [-10.107, 18.091, 21.037], [-7.462, 17.435, 21.018], [-8.792, 12.813, 21.015], [-18.036, 20.07, 21.026], [-16.05, 22.058, 21.026], [-13.862, 19.864, 23.293], [-11.22, 19.204, 23.293], [-15.843, 17.883, 23.293], [-13.201, 17.222, 23.293], [-10.56, 16.562, 23.293], [-7.919, 15.902, 23.293], [-5.277, 15.241, 23.293], [-8.579, 18.543, 23.293], [-9.9, 13.921, 23.293], [-7.258, 13.26, 23.293], [-16.503, 20.524, 23.293], [-14.522, 22.505, 23.293], [-15.402, 19.424, 25.518], [-12.761, 18.763, 25.518], [-13.422, 21.405, 25.518], [-14.742, 16.782, 25.518], [-12.101, 16.122, 25.518], [-9.459, 15.461, 25.518], [-6.818, 14.801, 25.518], [-10.12, 18.103, 25.518], [-7.478, 17.442, 25.518], [-8.799, 12.82, 25.518], [-18.044, 20.084, 25.518], [-16.063, 22.065, 25.518]]}, "structure_relaxed_by_DFT": {"cell_angstrom": [[3.962, 3.962, 0.0], [-11.886, 7.924, 0.0], [0.0, 0.0, 31.018]], "elements": ["K", "K", "K", "K", "K", "F", "F", "F", "F", "F", "Mg", "Mg", "Mg", "Mg", "Mg", "F", "F", "F", "F", "F", "F", "F", "F", "F", "F", "K", "K", "K", "K", "K", "F", "F", "F", "F", "F", "Mg", "Mg", "Mg", "Mg", "Mg", "F", "F", "F", "F", "F", "F", "F", "F", "F", "F", "K", "K", "K", "K", "K", "F", "F", "F", "F", "F", "Mg", "Mg", "Mg", "Mg", "Mg", "F", "F", "F", "F", "F", "F", "F", "F", "F", "F", "Re", "Re", "Re", "Re", "Re", "Re", "Re", "Re", "Re", "Re", "Re", "Re", "Re", "Re", "Re", "Re", "Re", "Re", "Re", "Re", "Re", "Re", "Re", "Re", "Re", "Re", "Re", "Re", "Re", "Re", "Re", "Re", "Re", "Re", "Re", "Re", "Re", "Re", "Re", "Re", "Re", "Re", "Re", "Re", "Re", "Re", "Re", "Re"], "positions_angstrom": [[-7.93, 7.929, 15.352], [-3.961, 3.962, 15.35], [-3.957, 7.919, 15.355], [-11.886, 7.924, 15.352], [-0.001, 3.962, 15.369], [-5.92, 5.922, 15.486], [-1.981, 1.986, 15.518], [-1.979, 5.937, 15.472], [-5.965, 9.928, 15.484], [1.977, 1.981, 15.474], [-5.94, 5.94, 13.505], [-1.981, 1.981, 13.515], [-1.979, 5.94, 13.5], [-5.946, 9.908, 13.504], [1.978, 1.984, 13.502], [-7.924, 5.943, 13.487], [0.004, 5.941, 13.481], [-3.96, 5.943, 13.465], [-7.927, 9.906, 13.466], [-0.004, 1.983, 13.481], [-5.943, 7.924, 13.487], [-1.979, 3.958, 13.478], [-1.98, 7.922, 13.467], [-9.906, 7.926, 13.465], [1.979, 3.966, 13.483], [-7.924, 7.924, 11.494], [-3.96, 3.96, 11.493], [-3.962, 7.924, 11.494], [-0.002, 0.002, 11.493], [0.0, 3.962, 11.495], [-5.947, 5.946, 11.511], [-1.981, 1.98, 11.514], [-1.976, 5.939, 11.509], [-5.94, 9.902, 11.511], [1.976, 1.986, 11.51], [-5.943, 5.943, 9.528], [-1.981, 1.981, 9.528], [-1.981, 5.943, 9.528], [-5.943, 9.905, 9.528], [1.981, 1.981, 9.528], [-7.924, 5.943, 9.528], [0.0, 5.943, 9.528], [-3.962, 5.943, 9.528], [-7.924, 9.905, 9.528], [0.0, 1.981, 9.528], [-5.943, 7.924, 9.528], [-1.981, 3.962, 9.528], [-5.943, 3.962, 9.528], [-9.905, 7.924, 9.528], [1.981, 3.962, 9.528], [-7.924, 7.924, 7.5], [-3.962, 3.962, 7.5], [-3.962, 7.924, 7.5], [0.0, 0.0, 7.5], [0.0, 3.962, 7.5], [-5.943, 5.943, 7.549], [-1.981, 1.981, 7.549], [-1.981, 5.943, 7.549], [-5.943, 9.905, 7.549], [-9.905, 9.905, 7.549], [-5.943, 5.943, 5.614], [-1.981, 1.981, 5.614], [-1.981, 5.943, 5.614], [-5.943, 9.905, 5.614], [-9.905, 9.905, 5.614], [-7.924, 5.943, 5.5], [0.0, 5.943, 5.5], [-3.962, 5.943, 5.5], [-7.924, 9.905, 5.5], [0.0, 1.981, 5.5], [-5.943, 7.924, 5.5], [-1.981, 3.962, 5.5], [-5.943, 3.962, 5.5], [-9.905, 7.924, 5.5], [1.981, 3.962, 5.5], [-13.859, 19.861, 18.721], [-11.222, 19.199, 18.733], [-15.846, 17.874, 18.722], [-13.207, 17.221, 18.687], [-10.552, 16.571, 18.712], [-7.918, 15.895, 18.741], [-5.282, 15.227, 18.714], [-8.593, 18.53, 18.715], [-9.902, 13.916, 18.65], [-7.25, 13.261, 18.711], [-16.502, 20.517, 18.73], [-14.518, 22.495, 18.689], [-15.395, 19.41, 20.812], [-12.753, 18.745, 20.806], [-13.412, 21.39, 20.804], [-14.73, 16.768, 20.806], [-12.094, 16.11, 20.792], [-9.456, 15.438, 20.797], [-6.807, 14.784, 20.816], [-10.106, 18.083, 20.817], [-7.461, 17.433, 20.798], [-8.794, 12.809, 20.783], [-18.04, 20.064, 20.803], [-16.049, 22.055, 20.804], [-13.869, 19.867, 23.096], [-11.227, 19.207, 23.096], [-15.85, 17.886, 23.096], [-13.208, 17.226, 23.096], [-10.567, 16.565, 23.096], [-7.926, 15.905, 23.096], [-5.284, 15.244, 23.096], [-8.586, 18.546, 23.096], [-9.907, 13.924, 23.096], [-7.265, 13.264, 23.096], [-16.51, 20.527, 23.096], [-14.529, 22.508, 23.096], [-15.409, 19.427, 25.32], [-12.768, 18.766, 25.32], [-13.428, 21.408, 25.32], [-14.749, 16.785, 25.32], [-12.108, 16.125, 25.32], [-9.466, 15.465, 25.32], [-6.825, 14.804, 25.32], [-10.127, 18.106, 25.32], [-7.485, 17.446, 25.32], [-8.806, 12.823, 25.32], [-18.051, 20.087, 25.32], [-16.07, 22.068, 25.32]]}, "run_times": ["search of a film's placings with PET-MAD (123 atoms): 118 s on 16 vCPUs (AMD EPYC).", "r²SCAN+rVV10 relaxation of a slab, 5 runs (48 to 123 atoms): 35 to 626 s each on 16 vCPUs (AMD EPYC, Intel Xeon).", "r²SCAN+rVV10 relaxation of a joined cell (123 atoms): 381 s on 16 vCPUs (AMD EPYC).", "r²SCAN+rVV10 relaxation of a bare slab, 2 runs (75 atoms): 99 to 125 s each on 16 vCPUs (AMD EPYC, Intel Xeon).", "r²SCAN+rVV10 relaxation of a bare film in the DFT code, 2 runs (48 atoms): 106 to 174 s each on 16 vCPUs (AMD EPYC).", "r²SCAN+rVV10 single point of a crystal (5 atoms): 4 s on 16 vCPUs (AMD EPYC).", "HSE06 single point of a crystal (5 atoms): 10 s on 16 vCPUs (AMD EPYC).", "r²SCAN+rVV10 single point of a joined cell (123 atoms): 277 s on 16 vCPUs (Intel Xeon)."]}